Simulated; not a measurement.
{"formula": "Ba3As2", "space_group": "P-3m1", "property": "band gap under pressure", "method": {"name": "r²SCAN+rVV10, from cells of slightly less and more volume with the shape and atoms relaxed, at 0 K", "program": "dft", "known_error": "In our tests of r²SCAN on nine mostly stiff crystals without moments, the gap's dE/d ln V was on average 1.0 eV from the measured one and its dE/dP 7 meV per GPa, though a soft crystal's error per GPa can be many times that."}, "caution": "The crystal's structure or ground state is in some doubt; see the notes after the results.", "structure": {"cell": {"a": 5.563, "c": 6.985}, "sites": [["Ba", "1a", 0, 0, 0], ["Ba", "2d", "1/3", "2/3", 0.3026], ["As", "2d", "1/3", "2/3", 0.7849]], "relaxed_in": "r²SCAN+rVV10", "starting_structure": "a calculated one from the Alexandria database"}, "values": {"gap_slope_with_pressure_meV_per_GPa": -86.6, "gap_slope_with_log_volume_eV": 2.87, "least_direct_gap_slope_with_log_volume_eV": 2.99, "hydrostatic_bulk_modulus_GPa": 33.1}, "ground_state": {"method": "r²SCAN+rVV10", "program": "dft", "energy_above_hull_meV_per_atom": 25, "band_gap_eV": 0.47, "magnetic_order": "none"}, "notes_on_the_results": {"notes": ["With 2% less and more volume (steps of 0.02 in ln V), and the shape and atoms relaxed, the pressure changes by +0.69 and −0.63 GPa, which is a bulk modulus of 33.1 GPa. Each 1% of volume changes a by 0.24% and c by 0.52%.", "The r²SCAN+rVV10 gap changes by −59 meV when squeezed and by +56 meV when stretched, so dE/d ln V is 2.87 eV and dE/dP is −86.6 meV per GPa.", "The least direct gap changes by −60 meV when squeezed and by +60 meV when stretched, so its dE/d ln V is 2.99 eV and its dE/dP is −90.1 meV per GPa.", "The remaining notes are on the crystal's structure and ground state.", "The crystal lies 25 meV per atom above another structure of this formula, one built by analogy with a form of Ba₃P₂, in space group I-42d.", "In r²SCAN+rVV10, a gap as narrow as this crystal's is often half the real one, or less."]}, "run_times": {"this_property": ["r²SCAN+rVV10 relaxation in a fixed cell, 7 runs (5 atoms, 288 k-points): from 5 s (1 step) to 9 s (3 steps) on 16 vCPUs (AMD EPYC), summing to 42 s.", "r²SCAN+rVV10 single point with band energies, 3 runs (5 atoms, 144 k-points): from 8 s (bands at 30 k-points) to 10 s (bands at 45 k-points) on 4 vCPUs (AMD EPYC), summing to 27 s.", "Together these used 13 vCPU-minutes."]}}